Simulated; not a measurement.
{"series": "Ions by the loss of I from InIX2, in the gas", "what_changes": "the ligand X", "about": "These values are gathered from the members' own records, and the series may have further members that aren't given here. A pair of members is compared in the methods that have both. The methods disagree on it if two put it in opposite orders, each by more than any stated margin, and it's otherwise too close to tell if one is within that margin. Signs are counted likewise. A percentage is null where the mean size is within the margin. Agreement between methods doesn't show that they're right.", "quantities": [{"quantity": "the threshold at 0 K of dissociative attachment, with the electron on what is lost, in eV", "methods_and_checks": ["A threshold is the least energy that an electron has to bring for the parts at rest, with no barrier or resonance calculated, and a negative one means that the step gives out energy. Single points in PySCF, in a triple-zeta basis with diffuse functions (quadruple zeta for CCSD(T)), on ωB97X-D3(BJ) structures, with a shared spin–orbit shift and, unless the value is vertical, zero-point energy. A member may never have been made. Each ion has the lowest form that any start reached. Other isomers weren't searched for, and may lie lower. Thresholds of attachment aren't checked against measurements."], "members": [{"member": "e⁻ + InH2I → InH2 + I⁻ (X = H)", "ωB97M-V": 0.08, "PBE0-D3(BJ)": 0.09, "r²SCAN-D4": 0.03, "B2GP-PLYP-D3(BJ)": 0.19, "CCSD(T)": 0.09}, {"member": "e⁻ + InMe2I → InMe2 + I⁻ (X = Me)", "ωB97M-V": 0.21, "PBE0-D3(BJ)": 0.22, "r²SCAN-D4": 0.15, "B2GP-PLYP-D3(BJ)": 0.32, "CCSD(T)": 0.22}, {"member": "e⁻ + InF2I → InF2 + I⁻ (X = F)", "ωB97M-V": -0.4, "PBE0-D3(BJ)": -0.4, "r²SCAN-D4": -0.47, "B2GP-PLYP-D3(BJ)": -0.29, "CCSD(T)": -0.35}, {"member": "e⁻ + InCl2I → InCl2 + I⁻ (X = Cl)", "ωB97M-V": -0.36, "PBE0-D3(BJ)": -0.37, "r²SCAN-D4": -0.44, "B2GP-PLYP-D3(BJ)": -0.27, "CCSD(T)": -0.33}, {"member": "e⁻ + InBr2I → InBr2 + I⁻ (X = Br)", "ωB97M-V": -0.4, "PBE0-D3(BJ)": -0.4, "r²SCAN-D4": -0.48, "B2GP-PLYP-D3(BJ)": -0.31, "CCSD(T)": -0.37}], "agreement": {"margin": 0.05, "all methods": {"on_each_member's_sign": {"agree": 4, "disagree": 0, "too_close_to_tell": 1}, "on_each_pair's_order": {"agree": 7, "disagree": 0, "too_close_to_tell": 3}}, "PBE0-D3(BJ) against ωB97M-V": {"on_each_member's_sign": {"agree": 5, "disagree": 0}, "on_each_pair's_order": {"agree": 7, "disagree": 0, "too_close_to_tell": 3}, "mean_difference": 0.002, "mean_absolute_difference_as_percent_of_the_mean_size": 2.1, "mean_absolute_difference_in_changes_between_members_as_percent_of_their_mean_size": 2.9}, "r²SCAN-D4 against ωB97M-V": {"on_each_member's_sign": {"agree": 4, "disagree": 0, "too_close_to_tell": 1}, "on_each_pair's_order": {"agree": 7, "disagree": 0, "too_close_to_tell": 3}, "mean_difference": -0.068, "mean_absolute_difference_as_percent_of_the_mean_size": 23.4, "mean_absolute_difference_in_changes_between_members_as_percent_of_their_mean_size": 4.7}, "B2GP-PLYP-D3(BJ) against ωB97M-V": {"on_each_member's_sign": {"agree": 5, "disagree": 0}, "on_each_pair's_order": {"agree": 7, "disagree": 0, "too_close_to_tell": 3}, "mean_difference": 0.102, "mean_absolute_difference_as_percent_of_the_mean_size": 35.2, "mean_absolute_difference_in_changes_between_members_as_percent_of_their_mean_size": 3.5}, "CCSD(T) against ωB97M-V": {"on_each_member's_sign": {"agree": 5, "disagree": 0}, "on_each_pair's_order": {"agree": 7, "disagree": 0, "too_close_to_tell": 3}, "mean_difference": 0.026, "mean_absolute_difference_as_percent_of_the_mean_size": 9.0, "mean_absolute_difference_in_changes_between_members_as_percent_of_their_mean_size": 5.9}}}, {"quantity": "the threshold at 0 K of dissociative ionisation, in eV", "methods_and_checks": ["A threshold is the least energy that an electron has to bring for the parts at rest, with no barrier or resonance calculated, and a negative one means that the step gives out energy. Single points in PySCF, in a triple-zeta basis with diffuse functions (quadruple zeta for CCSD(T)), on ωB97X-D3(BJ) structures, with a shared spin–orbit shift and, unless the value is vertical, zero-point energy. A member may never have been made. Each ion has the lowest form that any start reached. Other isomers weren't searched for, and may lie lower. The check that follows covers only the members that are marked as within it. On 16 measured thresholds of dissociative ionisation (of halomethanes, three hydrides and three carbonyls), ωB97M-V is off by a mean of 0.25 eV (2.1%), which passes the limit of 3% that was set beforehand, as do its trends."], "members": [{"member": "e⁻ + InH2I → InH2⁺ + I + 2 e⁻ (X = H)", "ωB97M-V": 9.66, "PBE0-D3(BJ)": 9.77, "r²SCAN-D4": 9.83, "B2GP-PLYP-D3(BJ)": 9.75, "CCSD(T)": 9.71}, {"member": "e⁻ + InMe2I → InMe2⁺ + I + 2 e⁻ (X = Me)", "ωB97M-V": 8.95, "PBE0-D3(BJ)": 9.0, "r²SCAN-D4": 9.05, "B2GP-PLYP-D3(BJ)": 9.02, "CCSD(T)": 9.01}, {"member": "e⁻ + InF2I → InF2⁺ + I + 2 e⁻ (X = F)", "ωB97M-V": 11.52, "PBE0-D3(BJ)": 11.61, "r²SCAN-D4": 11.63, "B2GP-PLYP-D3(BJ)": 11.67, "CCSD(T)": 11.6}, {"member": "e⁻ + InCl2I → InCl2⁺ + I + 2 e⁻ (X = Cl)", "ωB97M-V": 10.65, "PBE0-D3(BJ)": 10.74, "r²SCAN-D4": 10.8, "B2GP-PLYP-D3(BJ)": 10.77, "CCSD(T)": 10.73}, {"member": "e⁻ + InBr2I → InBr2⁺ + I + 2 e⁻ (X = Br)", "ωB97M-V": 10.32, "PBE0-D3(BJ)": 10.4, "r²SCAN-D4": 10.45, "B2GP-PLYP-D3(BJ)": 10.41, "CCSD(T)": 10.38}], "agreement": {"margin": 0.05, "all methods": {"on_each_member's_sign": {"agree": 5, "disagree": 0}, "on_each_pair's_order": {"agree": 10, "disagree": 0}}, "PBE0-D3(BJ) against ωB97M-V": {"on_each_member's_sign": {"agree": 5, "disagree": 0}, "on_each_pair's_order": {"agree": 10, "disagree": 0}, "mean_difference": 0.084, "mean_absolute_difference_as_percent_of_the_mean_size": 0.8, "mean_absolute_difference_in_changes_between_members_as_percent_of_their_mean_size": 2.1}, "r²SCAN-D4 against ωB97M-V": {"on_each_member's_sign": {"agree": 5, "disagree": 0}, "on_each_pair's_order": {"agree": 10, "disagree": 0}, "mean_difference": 0.132, "mean_absolute_difference_as_percent_of_the_mean_size": 1.3, "mean_absolute_difference_in_changes_between_members_as_percent_of_their_mean_size": 2.9}, "B2GP-PLYP-D3(BJ) against ωB97M-V": {"on_each_member's_sign": {"agree": 5, "disagree": 0}, "on_each_pair's_order": {"agree": 10, "disagree": 0}, "mean_difference": 0.104, "mean_absolute_difference_as_percent_of_the_mean_size": 1.0, "mean_absolute_difference_in_changes_between_members_as_percent_of_their_mean_size": 3.1}, "CCSD(T) against ωB97M-V": {"on_each_member's_sign": {"agree": 5, "disagree": 0}, "on_each_pair's_order": {"agree": 10, "disagree": 0}, "mean_difference": 0.066, "mean_absolute_difference_as_percent_of_the_mean_size": 0.6, "mean_absolute_difference_in_changes_between_members_as_percent_of_their_mean_size": 1.3}}}, {"quantity": "the threshold at 0 K of dissociative attachment, with the electron on what remains, in eV", "methods_and_checks": ["A threshold is the least energy that an electron has to bring for the parts at rest, with no barrier or resonance calculated, and a negative one means that the step gives out energy. Single points in PySCF, in a triple-zeta basis with diffuse functions (quadruple zeta for CCSD(T)), on ωB97X-D3(BJ) structures, with a shared spin–orbit shift and, unless the value is vertical, zero-point energy. A member may never have been made. Each ion has the lowest form that any start reached. Other isomers weren't searched for, and may lie lower. Thresholds of attachment aren't checked against measurements."], "members": [{"member": "e⁻ + InH2I → InH2⁻ + I (X = H)", "ωB97M-V": 1.64, "PBE0-D3(BJ)": 1.75, "r²SCAN-D4": 1.72, "B2GP-PLYP-D3(BJ)": 1.78, "CCSD(T)": 1.62}, {"member": "e⁻ + InMe2I → InMe2⁻ + I (X = Me)", "ωB97M-V": 1.9, "PBE0-D3(BJ)": 2.04, "r²SCAN-D4": 1.98, "B2GP-PLYP-D3(BJ)": 2.0, "CCSD(T)": 1.83}, {"member": "e⁻ + InF2I → InF2⁻ + I (X = F)", "ωB97M-V": -0.64, "PBE0-D3(BJ)": -0.5, "r²SCAN-D4": -0.5, "B2GP-PLYP-D3(BJ)": -0.59, "CCSD(T)": -0.63}, {"member": "e⁻ + InCl2I → InCl2⁻ + I (X = Cl)", "ωB97M-V": -0.75, "PBE0-D3(BJ)": -0.61, "r²SCAN-D4": -0.64, "B2GP-PLYP-D3(BJ)": -0.7, "CCSD(T)": -0.75}, {"member": "e⁻ + InBr2I → InBr2⁻ + I (X = Br)", "ωB97M-V": -0.78, "PBE0-D3(BJ)": -0.64, "r²SCAN-D4": -0.67, "B2GP-PLYP-D3(BJ)": -0.72, "CCSD(T)": -0.8}], "agreement": {"margin": 0.05, "all methods": {"on_each_member's_sign": {"agree": 5, "disagree": 0}, "on_each_pair's_order": {"agree": 9, "disagree": 0, "too_close_to_tell": 1}}, "PBE0-D3(BJ) against ωB97M-V": {"on_each_member's_sign": {"agree": 5, "disagree": 0}, "on_each_pair's_order": {"agree": 9, "disagree": 0, "too_close_to_tell": 1}, "mean_difference": 0.134, "mean_absolute_difference_as_percent_of_the_mean_size": 11.7, "mean_absolute_difference_in_changes_between_members_as_percent_of_their_mean_size": 0.8}, "r²SCAN-D4 against ωB97M-V": {"on_each_member's_sign": {"agree": 5, "disagree": 0}, "on_each_pair's_order": {"agree": 9, "disagree": 0, "too_close_to_tell": 1}, "mean_difference": 0.104, "mean_absolute_difference_as_percent_of_the_mean_size": 9.1, "mean_absolute_difference_in_changes_between_members_as_percent_of_their_mean_size": 1.9}, "B2GP-PLYP-D3(BJ) against ωB97M-V": {"on_each_member's_sign": {"agree": 5, "disagree": 0}, "on_each_pair's_order": {"agree": 9, "disagree": 0, "too_close_to_tell": 1}, "mean_difference": 0.08, "mean_absolute_difference_as_percent_of_the_mean_size": 7.0, "mean_absolute_difference_in_changes_between_members_as_percent_of_their_mean_size": 3.0}, "CCSD(T) against ωB97M-V": {"on_each_member's_sign": {"agree": 5, "disagree": 0}, "on_each_pair's_order": {"agree": 9, "disagree": 0, "too_close_to_tell": 1}, "mean_difference": -0.02, "mean_absolute_difference_as_percent_of_the_mean_size": 2.1, "mean_absolute_difference_in_changes_between_members_as_percent_of_their_mean_size": 2.3}}}]}